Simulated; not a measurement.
{"formula": "RhSeCl", "space_group": "P3m1", "property": "effective masses", "method": {"name": "r²SCAN+rVV10 without spin–orbit coupling or phonons, as the bare bands' conductivity masses, averaged over each edge's carriers at 300 K", "program": "The DFT code and BoltzTraP2 26.3.1", "known_error": "We have no test on the edges of a gap that may lie between d levels, whose masses depend strongly on the functional."}, "notes": ["A carrier's mass is the harmonic mean over directions.", "The distance to the next band is the least at one k-point, among the states within 0.1 eV of the edge.", "Coordinates of k are in the reciprocal axes of the conventional cell.", "The remaining notes are on the crystal's structure and ground state.", "In our tests on compounds of Rh, Ir, Pd, Pt or Au with oxygen or a halogen, the gap in r²SCAN+rVV10 was typically 30 to 50% narrower than HSE06's, which may itself be too wide."], "caution": "Some of these results are doubtful; see the notes after them.", "structure": {"cell": {"a": 3.501, "c": 5.836}, "sites": [["Rh", "1a", 0, 0, 0], ["Se", "1b", "1/3", "2/3", 0.2215], ["Cl", "1c", "2/3", "1/3", 0.7417]], "relaxed_in": "r²SCAN+rVV10", "starting_structure": "a calculated one from the Alexandria database"}, "values": {"electron_mass_mₑ": 1.1, "electron_masses_by_direction_mₑ": {"in the ab plane": 1.1, "along c": 1.1}, "electron_density_of_states_mass_mₑ": 4.2, "effective_density_of_conduction_states_at_300_K_per_cm3": 2.2e+20, "conduction_bottom_at": "near k = (0.3, 0.3, 0)", "distance_to_the_next_conduction_band_eV": 0.18, "hole_mass_mₑ": 1.6, "hole_masses_by_direction_mₑ": {"in the ab plane": 1.4, "along c": 2.5}, "hole_density_of_states_mass_mₑ": 6.4, "effective_density_of_valence_states_at_300_K_per_cm3": 4e+20, "valence_top_at": "near k = (0, 0.17, 0.37)", "distance_to_the_next_valence_band_eV": 0.7}, "ground_state": {"method": "r²SCAN+rVV10", "program": "dft", "energy_above_hull_meV_per_atom": 0, "magnetic_order": "none"}, "notes_on_the_results": {"notes": ["HSE06 puts the valence top at Γ, so the holes' masses may differ from these.", "The remaining notes are on the crystal's structure and ground state.", "The crystal's relaxation began in space group Cm with 3 atoms in the primitive cell, and ended within 0.03 Å of the higher symmetry of space group P3m1."]}, "run_times": {"this_property": ["r²SCAN+rVV10 single point with band energies, 6 runs (3 atoms, 196 k-points): from 3 s (bands at 2 k-points) to 8 s (bands at 301 k-points) on 4 vCPUs (Intel Xeon), summing to 39 s.", "BoltzTraP2, band interpolation and Boltzmann transport (3 atoms, 3 bands, 630 irreducible k-points): 10 s on 4 vCPUs (AMD EPYC).", "Together these used 3.3 vCPU-minutes."]}}